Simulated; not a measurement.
{"material": "Fm-3m TbAs(100) on I4/mcm TiSb₂(110)", "family": "joints between two conductors", "design": {"substrate": "TiSb2", "film": "TbAs", "fit": 1}, "method": "One abrupt interface between two stoichiometric slabs in vacuum, at 0 K, with the film strained to the substrate. Each crystal was relaxed beforehand in r²SCAN+rVV10 in VASP. The learned potential PET-MAD ranked its faces and endings, and with D3 chose the arrangement, and but for a ferromagnet set the film's thinning and inner displacements and each slab's far face, which DFT holds as they are. r²SCAN+rVV10 in our DFT code (PAW, 480 eV, dipole correction) relaxed up to 6 Å on each side of the interface, and the same atoms of each slab alone, for up to three pairs of endings. The values are those of the pair with the highest work of separation less what its two cuts cost in the potential.", "check_against_measurements": {"summary": "The works were compared with published values for 30 pairs. The 6 pairs of solid elements, whose values rest on estimated surface energies, were 0.27 J/m² off (root mean square), but the 24 of a metal on a carbide, nitride or boride, mostly measured as liquid drops and then raised by 28% (the median by which the solid metals' calculated surface energies exceed their liquids' measured surface tensions), were 1.3 J/m² too high on average, and their differences hardly beat predicting none (1.15 against 1.26 J/m²). The work functions of 41 faces, nearly all of elements, were 0.31 eV off, and 0.11 eV too low on average. Works between other compounds, and the distance, are unchecked. About a fifth of the library was added after this comparison: most of its magnets, ordered alloys and semimetals, every crystal of over 24 atoms, and those with Pr, Nd or a noble gas.", "properties": {"work of separation": {"bar": "missed, with an error in a change of 1.18 J/m², against a bar of 0.45 and 1.44 for predicting no change", "least_change_taken_as_resolved": "1.45 J/m²"}, "contact potential": {"bar": "missed, with an error in a change of 0.41 eV, against a bar of 0.30 and 0.82 for predicting no change", "least_change_taken_as_resolved": "0.45 eV"}}}, "known_limit": "Where our DFT code holds a lanthanide's 4f shell in the core, it uses pslibrary's PAW files with an added f projector. That projector was set by agreement with VASP, so a repeat in VASP isn't wholly independent. Where a line on other endings gives only their values, their warnings weren't printed. Such an ending may have a field, charge in its bands, next to no gap or rearranged atoms, as about half of those in a test of junctions did.", "warnings": ["The 4f electrons of Tb are held in the core, as for a trivalent atom.", "Nothing tests whether the two crystals would react, or whether this interface could be grown. Other faces, endings or oxygen contents can give very different values."], "substrate": {"formula": "TiSb2", "space_group": "I4/mcm", "lattice_lengths_A": [6.677, 6.677, 5.785], "face": "(110)", "cells_in_the_ending": 1, "outer_planes_before_relaxing": "Sb, Ti₂ at 0.9 Å, Sb at 1.9 Å", "bare_work_function_eV": 4.79}, "film": {"formula": "TbAs", "space_group": "Fm-3m", "lattice_lengths_A": [5.824, 5.824, 5.824], "face": "(100)", "cells_in_the_ending": 1, "outer_planes_before_relaxing": "TbAs, TbAs at 2.9 Å", "bare_work_function_eV": 3.95}, "fit": "5 cells of TbAs(100) on 3 of TiSb₂(110), with [001] along [001], in 81.9 Å² and 94 atoms; the film is strained by −0.7% and −2.7% in the plane and +0.7% along its normal", "values": {"work_of_separation_J_per_m2": 1.0, "shortest_distance_across_A": 2.71, "contact_potential_eV": -0.83}, "standard_errors": {}, "definitions": {"work_of_separation_J_per_m2": "The energy to part the interface into two relaxed slabs, with the film still strained.", "shortest_distance_across_A": "The shortest distance between an atom of the substrate and one of the film.", "contact_potential_eV": "The film's work function less the substrate's, on the bare faces that join."}, "search": ["the learned potential PET-MAD, with D3's dispersion, relaxed 32 placings of 2 pairs of endings, and has a work of separation of 1.01 J/m² for this one", "TiSb₂ ends, before relaxing and in one cell of its face, in Sb, Ti₂ at 0.9 Å, Sb at 1.9 Å", "TbAs ends, before relaxing and in one cell of its face, in TbAs, TbAs at 2.9 Å", "the potential has no spin, and was given Y in place of Tb"], "other_endings": ["in the same DFT with TiSb₂ ending in Sb₂, Sb at 1.4 Å, Ti₂ at 2.4 Å, which ranks 0.34 J/m² behind: contact potential −1.07 eV and work of separation 0.66 J/m²"], "bonding": "shortest distance across 2.71 Å (As–Ti, the film's atom first); contacts within 1.17 times their covalent radii and 0.7 Å of both atoms' shortest: As–Ti 3.7 per nm² at 2.71–2.98 Å, As–Sb 2.4 per nm² at 2.71 Å, Tb–Sb 4.9 per nm² at 3.08–3.20 Å, Tb–Ti 3.7 per nm² at 3.38–3.55 Å", "structure": {"cell_A": [[3.022, 4.933, 0.0], [-13.59, 4.933, 0.0], [0.0, 0.0, 38.4]], "symbols": "Sb Sb Sb Ti Ti Sb Sb Sb Sb Ti Ti Sb Sb Sb Sb Ti Ti Sb Sb Sb Sb Ti Ti Sb Sb Sb Sb Ti Ti Sb Sb Sb Sb Ti Ti Sb Sb Sb Sb Ti Ti Sb Sb Sb Sb Ti Ti Sb Sb Sb Sb Ti Ti Sb Tb As Tb As Tb As Tb As Tb As Tb As Tb As Tb As Tb As Tb As Tb As Tb As Tb As Tb As Tb As Tb As Tb As Tb As Tb As Tb As", "substrate_atoms": 54, "positions_from_the_learned_potential_A": [[-5.83, 6.96, 7.35], [-3.24, 5.38, 7.35], [-8.55, 8.64, 8.64], [-8.81, 3.7, 9.73], [-7.3, 6.17, 9.73], [-4.53, 6.17, 10.57], [-9.78, 9.38, 12.06], [-7.33, 7.88, 12.06], [-4.53, 6.17, 13.49], [-7.3, 6.17, 14.42], [-8.81, 3.7, 14.42], [-8.55, 8.64, 15.33], [-5.76, 6.95, 16.77], [-3.27, 5.5, 16.76], [-8.56, 8.63, 18.34], [-8.86, 3.63, 19.22], [-7.35, 6.11, 18.98], [-4.65, 5.98, 19.93], [-11.37, 6.96, 7.35], [-8.78, 5.38, 7.35], [-0.49, 3.71, 8.64], [-11.32, 8.63, 9.73], [0.75, 1.23, 9.73], [-10.06, 6.17, 10.57], [-1.73, 4.45, 12.06], [0.72, 2.95, 12.06], [-10.07, 6.17, 13.49], [0.76, 1.23, 14.42], [-11.32, 8.63, 14.42], [-0.5, 3.71, 15.34], [-11.27, 6.97, 16.76], [-8.86, 5.37, 16.75], [-0.43, 3.81, 18.36], [-11.27, 8.7, 19.24], [-12.78, 6.23, 18.98], [-10.07, 6.16, 19.86], [-3.31, 2.03, 7.35], [-0.73, 0.45, 7.35], [-6.03, 3.71, 8.64], [-3.27, 3.7, 9.73], [-1.76, 6.17, 9.73], [-2.01, 1.23, 10.57], [-7.26, 4.45, 12.06], [-4.82, 2.95, 12.06], [-2.01, 1.23, 13.49], [-1.76, 6.17, 14.42], [-3.27, 3.7, 14.42], [-6.04, 3.7, 15.34], [-3.27, 1.9, 16.76], [-0.78, 0.46, 16.77], [-6.11, 3.59, 18.36], [-3.27, 3.7, 18.86], [-1.76, 6.17, 19.35], [-1.89, 1.43, 19.92], [-5.69, 5.19, 30.9], [-7.2, 2.73, 31.05], [-7.2, 2.72, 28.09], [-5.69, 5.19, 28.06], [-5.66, 5.22, 25.21], [-3.27, 3.72, 25.14], [-7.15, 2.79, 22.41], [-5.7, 5.22, 22.36], [-10.52, 8.15, 30.9], [-12.03, 5.69, 31.05], [-12.03, 5.68, 28.09], [-10.52, 8.15, 28.06], [-10.53, 8.16, 25.13], [-8.12, 6.67, 25.17], [-12.0, 5.71, 22.33], [-10.53, 8.28, 22.15], [-9.62, 4.21, 30.9], [-8.1, 6.67, 31.05], [-8.1, 6.67, 28.09], [-9.62, 4.2, 28.06], [-9.61, 4.2, 25.14], [-7.18, 2.75, 25.22], [-8.14, 6.65, 22.32], [-9.61, 4.08, 22.15], [-1.76, 6.18, 30.9], [-3.27, 3.71, 31.05], [-3.27, 3.71, 28.09], [-1.76, 6.18, 28.06], [-1.76, 6.18, 25.12], [0.63, 4.68, 25.22], [-3.27, 3.72, 22.2], [-1.76, 6.18, 22.15], [-0.86, 2.23, 30.9], [0.66, 4.7, 31.05], [0.65, 4.7, 28.09], [-0.86, 2.23, 28.06], [-0.89, 2.21, 25.21], [-12.02, 5.69, 25.17], [0.6, 4.63, 22.41], [-0.85, 2.2, 22.35]], "relaxed_positions_A": [[-5.83, 6.96, 7.35], [-3.24, 5.38, 7.35], [-8.55, 8.64, 8.64], [-8.81, 3.7, 9.73], [-7.3, 6.17, 9.73], [-4.53, 6.17, 10.57], [-9.78, 9.38, 12.06], [-7.33, 7.88, 12.06], [-4.53, 6.17, 13.49], [-7.3, 6.17, 14.42], [-8.81, 3.7, 14.42], [-8.55, 8.63, 15.36], [-5.74, 6.96, 16.75], [-3.27, 5.5, 16.74], [-8.55, 8.63, 18.35], [-8.87, 3.65, 19.26], [-7.34, 6.12, 18.93], [-4.64, 5.99, 19.93], [-11.37, 6.96, 7.35], [-8.78, 5.38, 7.35], [-0.49, 3.71, 8.64], [-11.32, 8.63, 9.73], [0.75, 1.23, 9.73], [-10.06, 6.17, 10.57], [-1.73, 4.45, 12.06], [0.72, 2.95, 12.06], [-10.07, 6.17, 13.49], [0.76, 1.23, 14.42], [-11.32, 8.63, 14.42], [-0.52, 3.68, 15.36], [-11.25, 6.99, 16.74], [-8.88, 5.35, 16.74], [-0.44, 3.8, 18.42], [-11.26, 8.69, 19.27], [-12.78, 6.21, 18.92], [-10.06, 6.16, 19.86], [-3.31, 2.03, 7.35], [-0.73, 0.45, 7.35], [-6.03, 3.71, 8.64], [-3.27, 3.7, 9.73], [-1.76, 6.17, 9.73], [-2.01, 1.23, 10.57], [-7.26, 4.45, 12.06], [-4.82, 2.95, 12.06], [-2.01, 1.23, 13.49], [-1.76, 6.17, 14.42], [-3.27, 3.7, 14.42], [-6.02, 3.72, 15.36], [-3.27, 1.9, 16.74], [-0.8, 0.43, 16.75], [-6.1, 3.6, 18.41], [-3.27, 3.7, 18.84], [-1.76, 6.17, 19.45], [-1.9, 1.42, 19.93], [-5.69, 5.19, 30.9], [-7.2, 2.73, 31.05], [-7.2, 2.72, 28.1], [-5.69, 5.19, 28.07], [-5.66, 5.21, 25.22], [-3.28, 3.71, 25.14], [-7.14, 2.8, 22.42], [-5.7, 5.24, 22.31], [-10.52, 8.15, 30.9], [-12.03, 5.69, 31.05], [-12.03, 5.68, 28.1], [-10.52, 8.15, 28.07], [-10.53, 8.14, 25.16], [-8.11, 6.68, 25.17], [-12.02, 5.66, 22.34], [-10.57, 8.24, 22.12], [-9.62, 4.21, 30.9], [-8.11, 6.67, 31.05], [-8.11, 6.67, 28.1], [-9.62, 4.2, 28.07], [-9.61, 4.22, 25.16], [-7.18, 2.75, 25.21], [-8.12, 6.7, 22.34], [-9.57, 4.12, 22.12], [-1.77, 6.18, 30.9], [-3.27, 3.71, 31.05], [-3.27, 3.71, 28.1], [-1.76, 6.18, 28.07], [-1.76, 6.18, 25.15], [0.63, 4.67, 25.22], [-3.28, 3.71, 22.23], [-1.76, 6.18, 22.16], [-0.86, 2.23, 30.9], [0.65, 4.7, 31.05], [0.65, 4.7, 28.1], [-0.86, 2.23, 28.07], [-0.89, 2.21, 25.22], [-12.03, 5.67, 25.17], [0.59, 4.62, 22.42], [-0.86, 2.18, 22.32]], "largest_force_eV_per_A": 0.028}, "run_times": ["structure search with the learned potential PET-MAD and D3 (94 atoms): 113 s on 16 vCPUs (Intel Xeon).", "r²SCAN+rVV10 relaxation of a slab in our DFT code, 5 runs (40 to 94 atoms): 20 to 576 s each on 16 vCPUs (AMD EPYC, Intel Xeon).", "r²SCAN+rVV10 single point of a slab in our DFT code, 5 runs (40 to 94 atoms): 36 to 384 s each on 16 vCPUs (AMD EPYC, Intel Xeon)."]}